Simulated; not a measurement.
{"formula": "YScPd4Ga2", "space_group": "P-6m2", "property": "relaxed structure and formation energy", "method": {"name": "r²SCAN", "program": "dft", "known_error": "On alloys and other crystals with few anions or none in our tests, it missed measured formation enthalpies by 0.05 eV per atom and volumes by 1.5% on average. Its competing phases and elements may have used any of our builds. Put on one zero, their energies agreed within 0.13 meV per atom in nine of ten, but about one magnetic run in fifty ended in another state."}, "notes": ["A learned potential took the relaxation's first steps, and DFT finished it. No distortion of lower symmetry was looked for, except any that an order of spins or orbitals brings, so the crystal may be unstable against one.", "The hull is built from a list of measured and predicted phases of these elements, in the same method. Most of those were relaxed by a learned potential and then loosely by DFT, which in a few left the potential's cell as it was.", "In our tests the cohesive energies of 22 transition metals missed by 0.4 eV per atom on average, and a compound carries its elements' errors in proportion.", "The states at the Fermi level are averaged over about 0.1 eV.", "A label such as Pd1 counts that element's sites, in the structure's order.", "Our list of phases has no other structure of this formula, so none was compared."], "values": {"formation_energy_eV_per_atom": -0.887, "energy_above_hull_meV_per_atom": 14, "cohesive_energy_eV_per_atom": 4.67, "band_gap_eV": 0.0, "states_at_fermi_level_per_eV_per_atom": 0.55, "unenhanced_sommerfeld_coefficient_mJ_per_K2_per_mol_of_atoms": 1.3, "density_g_per_cm3": 8.16, "volume_Å3_per_atom": 17.79, "magnetic_order": "none", "dimensions_of_bonding": 3, "is_polar": false, "nearest_neighbours_Å": {"Pd–Ga": 2.59, "Sc–Pd": 2.85, "Y–Pd": 2.94}, "neighbours": {"Y": "8 Pd (6 at 2.94 and 2 at 3.00 Å) and 6 Ga at 3.40 Å", "Sc": "8 Pd (2 at 2.85 and 6 at 2.86 Å) and 6 Ga at 3.26 Å", "Pd1": "3 Ga at 2.59 Å, 4 Pd (1 at 2.81 and 3 at 2.88 Å), 3 Sc at 2.86 Å and 1 Y at 3.00 Å", "Pd2": "3 Ga at 2.61 Å, 1 Sc at 2.85 Å, 4 Pd (3 at 2.88 and 1 at 3.11 Å) and 3 Y at 2.94 Å", "Ga": "6 Pd (3 at 2.59 and 3 at 2.61 Å), 3 Sc at 3.26 Å and 3 Y at 3.40 Å"}, "lowest_mixture_of_other_formulas": [{"formula": "ScPd2Ga", "space_group": "Fm-3m", "share_of_atoms": 0.5, "formation_energy_eV_per_atom": -0.882, "structure_is_from": "the Materials Project"}, {"formula": "YPd2Ga", "space_group": "Pnma", "share_of_atoms": 0.5, "formation_energy_eV_per_atom": -0.921, "structure_is_from": "the Materials Project"}], "energy_above_that_mixture_meV_per_atom": 14}, "structure": {"cell": {"a": 4.32, "c": 8.804}, "sites": [["Y", "1a", 0, 0, 0], ["Sc", "1d", "1/3", "2/3", 0.5], ["Pd", "2g", 0, 0, 0.3404], ["Pd", "2h", "1/3", "2/3", 0.1765], ["Ga", "2i", "2/3", "1/3", 0.262]], "relaxed_in": "r²SCAN", "before_relaxation": {"source": "a calculated one from the Open Quantum Materials Database", "space_group": "P-6m2", "cell": {"a": 4.365, "c": 8.85}, "sites": [["Y", "1a", 0, 0, 0], ["Sc", "1d", "1/3", "2/3", 0.5], ["Pd", "2g", 0, 0, 0.3413], ["Pd", "2h", "1/3", "2/3", 0.1755], ["Ga", "2i", "2/3", "1/3", 0.2601]]}}, "notes_on_the_results": {"notes": ["The formation energy is relative to hcp Y (ferromagnetic in r²SCAN, unlike the real metal; the moments lower that metal by about 40 meV per Y atom), hcp Sc (ferromagnetic in r²SCAN, unlike the real metal; the moments lower that metal by about 40 meV per Sc atom), fcc Pd (ferromagnetic in r²SCAN, unlike the real metal; the moments lower that metal by about 10 meV per Pd atom) and α-Ga.", "No lower state came from starting with parallel spins."]}, "run_times": {"relaxation_and_ground_state": ["The learned potential PET-MAD, first guess at the structure, which DFT may not use (8 atoms): 13 s on 4 vCPUs (AMD EPYC).", "r²SCAN single point, 5 runs (8 atoms): from 8 s (256 k-points, light settings) to 26 s (864 k-points) on 4 vCPUs (AMD EPYC), summing to 75 s.", "r²SCAN relaxation (8 atoms, 405 k-points, 4 steps): 16 s on 4 vCPUs (AMD EPYC).", "r²SCAN single point with band energies (8 atoms, 405 k-points, bands at 147 k-points): 29 s on 4 vCPUs (AMD EPYC).", "Together these used 8.9 vCPU-minutes."]}}